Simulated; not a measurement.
{"formula": "ZnGeAs2", "space_group": "I-42d", "property": "an insulator's quasiparticle gap, with spin–orbit coupling", "method": {"name": "G₀W₀ with spin–orbit coupling, starting from the crystal as relaxed in r²SCAN", "program": "dft", "run_in": "G₀W₀ with spin–orbit coupling", "as_run": ["G₀W₀ from r²SCAN, by the DFT code, on the structure that r²SCAN relaxed in the DFT code, with the screening's full dependence on frequency and without phonons. Each band edge is then moved as spin–orbit coupling moves it in r²SCAN."], "by_quantity": ["band gap, least direct gap: G₀W₀ from r²SCAN, plus r²SCAN's shift by spin–orbit coupling"], "in_general": "One step of many-body perturbation theory corrects the band edges, usually r²SCAN's. With elements beyond Ni, each then moves as spin–orbit coupling moves it in r²SCAN. Excitons and phonons are left out. On 23 heavy-atom crystals it missed measured gaps by 0.2 eV on average and 0.9 at worst, mostly too wide. Beyond those, CsF's was 0.8 too narrow. Copper's filled d levels make gaps about 1 eV too narrow, probably partly because our basis is incomplete. The DFT code calculates the quasiparticle levels, and r²SCAN's with and without the coupling. Our own scripts extrapolate the first in plane waves and k-points, interpolate them onto the crystal's denser bands, and add the coupling's effect.", "caveats": ["No parameter was fitted to measurement, but r²SCAN is G₀W₀'s usual start here because it came nearest to measured gaps in tests, which may have included this crystal."]}, "notes": ["G₀W₀ from r²SCAN, by the DFT code, on the structure that r²SCAN relaxed in the DFT code, with the screening's full dependence on frequency and without phonons. Each band edge is then moved as spin–orbit coupling moves it in r²SCAN."], "values": {"band_gap_by_G₀W₀_plus_r²SCAN's_shift_by_spin–orbit_coupling_in_eV": 0.95, "least_direct_gap_by_G₀W₀_plus_r²SCAN's_shift_by_spin–orbit_coupling_in_eV": 0.95, "excess_of_the_least_direct_gap_over_the_band_gap_by_G₀W₀_plus_r²SCAN's_shift_by_spin–orbit_coupling_in_eV": 0}, "structure": {"cell": {"a": 5.672, "c": 11.203}, "sites": [["Zn", "4a", 0, 0, 0], ["Ge", "4b", 0, 0, 0.5], ["As", "8d", 0.2509, 0.25, 0.125]], "relaxed_in": "r²SCAN", "starting_structure": "a measured one from the Crystallography Open Database"}, "notes_on_the_results": {"notes": ["Band gap in G₀W₀, with spin–orbit coupling: 0.95 eV, direct, at Γ. Without the coupling the band gap is 1.02 eV. The steps and the error that follow are of that gap.", "In r²SCAN, G₀W₀'s two edge states lie 0.60 eV apart. With bare exact exchange in place of r²SCAN's exchange and correlation they would lie 5.8 eV apart, so screening takes back 4.7 eV. The quasiparticles' weights Z are 0.75 at the top and 0.76 at the bottom.", "Convergence: 75 k-points, with the screening and the empty bands cut off at 100 eV, give an unconverged 1.13 eV. Extrapolating the mesh, from 32 and 75 points, changes that by +0.05 eV. Extrapolating the basis, by runs with harder PAW files and cutoffs of up to 260 eV on a coarser mesh, and by a remainder that is fitted to higher cutoffs in small cells, changes it by −0.15 eV. The numerical error is about ±0.07 eV, mostly from the basis."], "on_the_method": {"caveats": ["The numerical error is about ±0.07 eV, mostly from the basis."], "uncertainty_of_the_calculation": {"band gap": "0.07 eV"}}}, "run_times": {"this_calculation": ["G₀W₀@r²SCAN quasiparticle energies with their ground state, 5 runs (8 atoms): from 27 s (4 k-points, 465 bands, 100 eV screening cutoff) to 19 min (4 k-points, 1,780 bands, 260 eV screening cutoff) on 4 vCPUs (Intel Xeon), summing to 34 min.", "G₀W₀@r²SCAN quasiparticle energies with their ground state (8 atoms, 75 k-points, 465 bands, 100 eV screening cutoff): 17 min on 16 vCPUs (Intel Xeon).", "r²SCAN single point with band energies, 2 runs (8 atoms, 147 k-points): 10 s (bands at 1 k-point) and 25 s (bands at 11 k-points) on 4 vCPUs (Intel Xeon).", "r²SCAN+SOC single point with band energies (8 atoms, 75 k-points, with a search for the band edges over many further k-points): 38 s on 16 vCPUs (Intel Xeon).", "Together these used 7.0 vCPU-hours."]}}